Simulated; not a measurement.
{"formula": "LaPd2Bi2", "space_group": "P2_1/m", "property": "plasma frequency and Fermi velocity", "method": {"name": "r²SCAN+rVV10", "program": "The DFT code and BoltzTraP2 26.3.1", "known_error": "In our tests on 28 metals, its plasma frequencies missed the measured ones by 13% in the median and were mostly too high, most of all in the magnets Fe and FeSn, at 1.7 and 2.6 times the measured."}, "notes": ["BoltzTraP2 interpolated the bands from 1712 irreducible k-points. The sums over the Fermi surface are at 300 K, without spin–orbit coupling. The plasma frequency is Drude's, unscreened. All electrons are taken to have one mean free path λ, which isn't calculated. Correlations that make electrons heavier are left out."], "values": {"plasma_frequency_eV": 3.61, "rms_fermi_velocity_1e5_m_per_s": 5.26, "resistivity_times_mean_free_path_1e-16_ohm_m2": 21.5, "lowest_plasma_frequency_eV": 2.83, "highest_plasma_frequency_eV": 4.09, "resistivity_times_mean_free_path_along_best_axis_1e-16_ohm_m2": 17.4, "resistivity_times_mean_free_path_along_worst_axis_1e-16_ohm_m2": 32.9}, "structure": {"cell": {"a": 4.814, "b": 4.794, "c": 10.616, "beta": 90.64}, "sites": [["La", "2e", 0.2292, 0.25, 0.2345], ["Pd", "2e", 0.2462, 0.25, 0.6278], ["Pd", "2e", 0.8167, 0.25, 0.007], ["Bi", "2e", 0.3063, 0.25, 0.8765], ["Bi", "2e", 0.7466, 0.25, 0.4995]], "relaxed_in": "r²SCAN+rVV10", "starting_structure": "a calculated one from the Alexandria database"}, "ground_state": {"method": "r²SCAN+rVV10", "program": "dft", "energy_above_hull_meV_per_atom": 56, "magnetic_order": "none"}, "notes_on_the_results": {"notes": ["The plasma frequency is 4.09 eV along b, 3.80 along a and 2.83 along c, with a root mean square of 3.61. On their own k-mesh, these sums have 0.44 states per eV and atom at the Fermi level.", "The resistivity times λ is 17.4 × 10⁻¹⁶ Ω m² along b, 19.3 along a and 32.9 along c, with a harmonic mean of 21.5."]}, "run_times": {"this_property": ["r²SCAN+rVV10 single point with band energies, 8 runs (10 atoms, 196 k-points): from 12 s (bands at 88 k-points) to 35 s (bands at 856 k-points) on 16 vCPUs (AMD EPYC), summing to 3.6 min.", "BoltzTraP2, band interpolation and Boltzmann transport, 4 runs (10 atoms): from 3 s (6 bands, 88 irreducible k-points) to 14 s (7 bands, 1,712 irreducible k-points) on 4 vCPUs (Intel Xeon), summing to 24 s.", "Together these used 59 vCPU-minutes."]}}